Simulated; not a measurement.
{"case": "Al in place of Si at the interface of Y₃Si₅(0001) on Si(111)", "method": "The results below are calculated by density functional theory, and not measured. Each follows the name of its functional. The learned potential PET-MAD relaxed 219 starting structures. From its lowest, undistorted sites and displacements of the best, r²SCAN in our DFT code (PAW, 500 eV, Gaussian smearing of 0.1 eV) relaxed 27 to 0.02 eV/Å on a shifted 3×2 k-mesh, and gave the listed sites' values on 6×4. The slab has a dipole correction. Its two ends are held, at the distance that PET-MAD's relaxation or else the clean cell gave, unless r²SCAN's stress across it was over 0.3 GPa and so reset that. HSE06, also in our DFT code, ran on the whole cell at r²SCAN's structures. Its value is its difference from r²SCAN on 4×3, added to r²SCAN's. Taking that on 3×2 instead moves the energies and shifts that are given by up to 0.01 eV. For 3 of HSE06's sites our DFT code warned that a state with a gap or unpaired electrons might lie lower, which wasn't pursued. Band edges are the bulk crystal's in the same functional, placed in the cell by the potential at its atoms. For the lower density, only each region's lowest site, and any undistorted rival of a distorted one, were relaxed again by r²SCAN in a wider cell, with spin where they had it and values on 3×3. The meshes leave a change of under about 0.03 eV between the densities unresolved. A site has spin only where a moment is given. Nothing has spin–orbit coupling.", "check_against_measurements": "This method failed its check against measurements: r²SCAN missed 14 segregation and partition energies at silicides and germanides by 0.46 eV (root mean square), against 0.28 eV for guessing zero, though nearly all of those rest on one study each and about half weren't at equilibrium. Its shifts at the lowest site missed 22 measured changes in the effective barrier, mostly at unknown densities of dopant, by 0.26 eV, against 0.29 eV for guessing no change, and had the right sign for only 11 of the 15 that were 0.1 eV or more. No measurement tested the segregation energy from the semiconductor's interior, which site is lowest, the barriers themselves, or any value in HSE06 or at the lower density.", "numerical_checks": "In 24 cases at contacts, r²SCAN single points in VASP came within 0.08 eV of our DFT code's for one segregation energy each and any shift, and a finer k-mesh moved those by up to 0.04 eV. A longer search found no lower site for that energy but for a form of Se in Si that only a dense sheet can take. A slab thinner by a fifth moved four dopants' energies at one contact by up to 0.07 eV from the semiconductor's interior and 0.13 eV from the metal's.", "limits": "This is one ordered interface at 0 K, with one dopant atom in each cell. It has no steps, dislocations, vacancies, clusters or second phases, which can dominate a real sample, and nothing tests whether so much of the dopant would dissolve.", "interface": "Calculated figures here are r²SCAN's, unless another method is named. Y₃Si₅ (AlB₂ type with ordered vacancies, space group P-62m, with a = 6.64 and c = 4.16 Å before straining) is laid with its (0001) face on Si(111), and its [−1 0 1 0] direction along the semiconductor's [1 0 −1]. The semiconductor has r²SCAN's own lattice, and the contact is strained to fit it, by +0.4% both along that direction and across it. This orientation was picked because it fits a small cell, and needn't be the one in which a real film grows. The Si ends in a plane of 6 Si. The next plane has 6 Y, and the one over it 10 Si. The bonds from the semiconductor to the contact, up to 1.2 times the sum of the covalent radii, are 24 Si–Y of 3.02 to 3.09 Å. The slab has 29 Å of the semiconductor under 14 Å of the contact. The contact's far face is held on the strained crystal's sites, and is bare. Hydrogen closes every bond of the semiconductor's far face. The learned potential PET-MAD searched over where each crystal ends and how the two lie, with single atoms of Y and Si added or removed, and r²SCAN relaxed 4 of its lowest structures. The lowest of those was taken. Short anneals with that potential then found no lower arrangement of the same atoms. The search may have missed a lower structure, and kept only abrupt ones, so any mixing or further reaction of the two crystals is left out. The structure wasn't compared with a measured one.", "definitions": "The segregation energy is that of the cell with Al on the lowest site found at the interface, less that with it on the lowest found in one side's interior, both in place of Si. It is negative where the dopant prefers the interface, which reaches from about 4.5 Å under the boundary to 4.1 Å over it. The boundary is the height at which Si, below, meets Y₃Si₅. The energies in sites count from that lowest site at the interface. Every cell is neutral and has one dopant, so in an interior too the dopants form a sheet. Its carriers can pass to the other side, 1 to 2 nm away, so that reference isn't a bulk crystal's at a set Fermi level. The shift is the doped cell's barrier for electrons less the clean cell's, from the electrostatic potential at the deep atoms of each side, so that it includes any band bending in the first 1 to 2 nm. The barrier for holes changes by as much the other way. A barrier lies between the Fermi level and a band edge of bulk Si, and is negative where the Fermi level is in that band. Al was also tried in place of Y or as an interstitial, with DFT only where the potential put that near the lowest. Sites that replace different atoms are compared at the chemical potentials that the crystals Si and Y₃Si₅ set.", "warnings": ["Some of these results are doubtful; see the notes after them."], "dopant_density_in_1e14_per_cm2": 1.3, "segregation_energy_eV": {"from the interior of Si": {"r2SCAN": -0.91, "HSE06": -1.08}, "from the interior of Y₃Si₅": {"r2SCAN": 0.04, "HSE06": 0.04}}, "electron_barrier_shift_eV": {"r2SCAN": 0.24, "HSE06": 0.3}, "lowest_site_at_the_interface": {"relaxed_in": "r2SCAN", "place": "the second atomic layer of Si", "sort": "in place of Si", "height_over_the_boundary_A": -2.0, "neighbours": "4 Si at 2.40 to 2.49 Å and 1 Y at 3.02 Å", "replaces_atom": 105}, "partition_energy_eV": {"inside Y₃Si₅ less inside Si": {"r2SCAN": -0.95, "HSE06": -1.12}}, "barriers_eV": {"r2SCAN": {"clean": {"for electrons": 0.1, "for holes": 0.68}, "doped": {"for electrons": 0.34, "for holes": 0.44}}, "HSE06": {"clean": {"for electrons": 0.19, "for holes": 0.96}, "doped": {"for electrons": 0.49, "for holes": 0.66}}}, "at_a_lower_density_in_r2SCAN": {"dopant_density_in_1e14_per_cm2": 0.65, "segregation_energy_eV": {"from the interior of Si": -0.82, "from the interior of Y₃Si₅": 0.01}, "electron_barrier_shift_eV": 0.12, "neighbours_at_the_interface": "4 Si at 2.40 to 2.50 Å and 1 Y at 3.02 Å"}, "sites": [{"relaxed_in": "r2SCAN", "place": "the interior of Si", "sort": "in place of Si", "height_over_the_boundary_A": -14.5, "neighbours": "4 Si at 2.42 Å", "replaces_atom": 52, "counts_as_the_interface": false, "energy_eV": {"r2SCAN": 0.91, "HSE06": 1.08}, "raises_the_upper_ends_levels_against_the_lowers_by_eV": {"r2SCAN": -0.74}}, {"relaxed_in": "r2SCAN", "place": "the sixth atomic layer of Si", "sort": "in place of Si", "height_over_the_boundary_A": -8.2, "neighbours": "4 Si at 2.41 to 2.43 Å", "replaces_atom": 56, "counts_as_the_interface": false, "energy_eV": {"r2SCAN": 0.74}, "raises_the_upper_ends_levels_against_the_lowers_by_eV": {"r2SCAN": -0.67}}, {"relaxed_in": "r2SCAN", "place": "the third atomic layer of Si", "sort": "in place of Si", "height_over_the_boundary_A": -4.3, "neighbours": "4 Si at 2.41 to 2.43 Å", "replaces_atom": 104, "counts_as_the_interface": true, "energy_eV": {"r2SCAN": 0.44, "HSE06": 0.46}, "electron_barrier_shift_eV": {"r2SCAN": 0.54, "HSE06": 0.65}}, {"relaxed_in": "r2SCAN", "place": "the second atomic layer of Si", "sort": "in place of Si", "height_over_the_boundary_A": -2.0, "neighbours": "4 Si at 2.40 to 2.49 Å and 1 Y at 3.02 Å", "replaces_atom": 105, "counts_as_the_interface": true, "energy_eV": {"r2SCAN": 0.0, "HSE06": 0.0}, "electron_barrier_shift_eV": {"r2SCAN": 0.24, "HSE06": 0.3}}, {"relaxed_in": "r2SCAN", "place": "the first atomic layer of Si", "sort": "in place of Si", "height_over_the_boundary_A": -1.1, "neighbours": "3 Si at 2.46 to 2.47 Å and 3 Y at 3.06 to 3.13 Å", "replaces_atom": 106, "counts_as_the_interface": true, "energy_eV": {"r2SCAN": 0.42}, "electron_barrier_shift_eV": {"r2SCAN": 0.16}}, {"relaxed_in": "r2SCAN", "place": "the second atomic layer of Y₃Si₅", "sort": "in place of Si", "height_over_the_boundary_A": 3.0, "neighbours": "3 Si at 2.44 Å and 6 Y at 2.97 to 3.07 Å", "replaces_atom": 121, "counts_as_the_interface": true, "energy_eV": {"r2SCAN": 0.19}, "electron_barrier_shift_eV": {"r2SCAN": 0.0}}, {"relaxed_in": "r2SCAN", "place": "the second atomic layer of Y₃Si₅", "sort": "in place of Si", "height_over_the_boundary_A": 3.1, "neighbours": "4 Si at 2.58 to 2.84 Å and 6 Y at 2.96 to 3.54 Å", "replaces_atom": 118, "moved_off_that_site_A": 0.4, "counts_as_the_interface": true, "energy_eV": {"r2SCAN": 0.11, "HSE06": 0.11}, "electron_barrier_shift_eV": {"r2SCAN": -0.01, "HSE06": -0.01}}, {"relaxed_in": "r2SCAN", "place": "the interior of Y₃Si₅", "sort": "in place of Si", "height_over_the_boundary_A": 7.2, "neighbours": "4 Si at 2.53 to 2.91 Å and 6 Y at 3.01 to 3.42 Å", "replaces_atom": 149, "counts_as_the_interface": false, "energy_eV": {"r2SCAN": -0.04, "HSE06": -0.04}}, {"relaxed_in": "r2SCAN", "place": "the interior of Y₃Si₅", "sort": "in place of Si", "height_over_the_boundary_A": 7.2, "neighbours": "4 Si at 2.53 to 3.02 Å and 6 Y at 3.01 to 3.40 Å", "replaces_atom": 151, "counts_as_the_interface": false, "energy_eV": {"r2SCAN": 0.02}}], "change_in_an_electrons_potential_energy": {"about": "In r²SCAN, with the dopant on that lowest site: the median over the other atoms in slices of 4 Å, against the deep atoms of Si.", "height_over_the_boundary_A": [-30, -27, -22, -17, -14, -10, -6, -1, 2, 6, 11, 15], "eV": [0.0, 0.0, 0.0, 0.0, 0.0, 0.0, -0.01, -0.04, -0.24, -0.25, -0.24, -0.24]}, "structures": {"about": "Cartesian positions in Å, both relaxed in r²SCAN. The doped one has the lowest site at the interface, and began from PET-MAD's relaxed structure. Atoms count from 1.", "cell": [[0.0, 6.6678, 0.0], [-11.5489, 0.0, 0.0], [0.0, 0.0, 60.2262]], "boundary_z": 38.19, "held_atoms": [1, 2, 8, 9, 15, 16, 22, 23, 29, 30, 36, 37, 43, 44, 45, 46, 47, 48, 162, 163, 164, 165, 166, 167, 168, 169, 183, 184, 185, 186, 187, 188, 189, 190], "clean": ["Si -1.926 3.339 7.995", "Si -0.001 4.450 8.755", "Si 0.000 4.450 11.110", "Si -9.624 5.561 11.897", "Si -9.623 5.561 14.254", "Si -7.699 0.004 15.040", "Si -7.698 0.004 17.397", "Si -3.851 0.005 7.995", "Si -1.926 1.116 8.755", "Si -1.925 1.116 11.110", "Si 0.000 2.227 11.897", "Si 0.001 2.227 14.254", "Si -9.623 3.338 15.040", "Si -9.623 3.338 17.397", "Si -9.625 3.339 7.995", "Si -7.700 4.450 8.755", "Si -7.699 4.450 11.110", "Si -5.774 5.561 11.897", "Si -5.774 5.561 14.254", "Si -3.849 0.004 15.040", "Si -3.848 0.004 17.397", "Si -0.001 0.005 7.995", "Si -9.625 1.116 8.755", "Si -9.624 1.116 11.110", "Si -7.699 2.227 11.897", "Si -7.699 2.227 14.254", "Si -5.774 3.338 15.040", "Si -5.773 3.338 17.397", "Si -5.775 3.339 7.995", "Si -3.850 4.450 8.755", "Si -3.850 4.450 11.110", "Si -1.925 5.561 11.897", "Si -1.924 5.561 14.254", "Si 0.001 0.004 15.040", "Si 0.001 0.004 17.397", "Si -7.700 0.005 7.995", "Si -5.776 1.116 8.755", "Si -5.775 1.116 11.110", "Si -3.850 2.227 11.897", "Si -3.849 2.227 14.254", "Si -1.924 3.338 15.040", "Si -1.923 3.338 17.397", "H -1.925 3.338 6.500", "H -3.851 0.006 6.500", "H -9.625 3.338 6.500", "H -0.001 0.005 6.500", "H -5.775 3.339 6.500", "H -7.701 0.005 6.500", "Si -5.773 1.115 18.184", "Si -5.772 1.115 20.541", "Si -3.848 2.226 21.327", "Si -3.847 2.226 23.685", "Si -1.922 3.337 24.471", "Si -1.921 3.337 26.828", "Si 0.004 4.448 27.614", "Si -11.545 4.448 29.972", "Si -9.620 5.558 30.758", "Si -7.698 4.449 18.184", "Si -7.697 4.449 20.541", "Si -5.772 5.560 21.327", "Si -5.772 5.560 23.685", "Si -3.847 0.003 24.471", "Si -3.846 0.003 26.829", "Si -1.921 1.114 27.614", "Si -1.921 1.114 29.972", "Si 0.004 2.225 30.758", "Si -1.923 1.115 18.184", "Si -1.923 1.115 20.541", "Si 0.002 2.226 21.327", "Si 0.003 2.226 23.685", "Si -9.621 3.337 24.471", "Si -9.621 3.337 26.829", "Si -7.696 4.448 27.614", "Si -7.695 4.448 29.972", "Si -5.770 5.558 30.758", "Si -3.848 4.449 18.184", "Si -3.848 4.449 20.541", "Si -1.923 5.560 21.327", "Si -1.922 5.560 23.685", "Si 0.003 0.003 24.471", "Si 0.003 0.003 26.829", "Si -9.621 1.114 27.614", "Si -9.620 1.114 29.972", "Si -7.695 2.225 30.756", "Si -9.623 1.115 18.184", "Si -9.622 1.115 20.541", "Si -7.697 2.226 21.327", "Si -7.697 2.226 23.685", "Si -5.772 3.337 24.471", "Si -5.771 3.337 26.829", "Si -3.846 4.448 27.614", "Si -3.846 4.447 29.972", "Si -1.921 5.559 30.756", "Si 0.001 4.449 18.184", "Si 0.002 4.449 20.541", "Si -9.622 5.560 21.327", "Si -9.621 5.560 23.685", "Si -7.696 0.003 24.471", "Si -7.696 0.003 26.828", "Si -5.771 1.114 27.614", "Si -5.770 1.114 29.972", "Si -3.846 2.225 30.758", "Si -5.770 5.557 33.117", "Si -3.844 6.668 33.892", "Si -3.843 6.671 36.235", "Si -1.920 1.111 37.129", "Si -1.920 5.558 33.113", "Si 0.004 6.668 33.892", "Si -11.545 6.671 36.235", "Si -9.614 1.116 37.134", "Si -3.845 2.224 33.117", "Si -1.920 3.336 33.891", "Si -1.920 3.338 36.233", "Si 0.000 4.450 37.134", "Y -11.506 0.024 39.259", "Y -3.881 0.023 39.259", "Y -1.919 3.292 39.259", "Si -9.343 1.272 41.312", "Si -6.043 1.271 41.312", "Si -1.919 0.796 41.310", "Si -3.844 2.220 41.227", "Si -11.543 2.221 41.227", "Y -11.438 0.060 43.353", "Y -3.948 0.059 43.353", "Y -1.919 3.213 43.356", "Si -11.544 2.224 33.117", "Si -9.618 3.334 33.892", "Si -9.618 3.337 36.235", "Si -7.694 4.445 37.129", "Si -7.695 2.224 33.113", "Si -5.771 3.334 33.892", "Si -5.770 3.337 36.235", "Si -3.839 4.450 37.134", "Si -9.620 5.557 33.117", "Si -7.695 0.002 33.891", "Si -7.694 0.004 36.233", "Si -5.774 1.116 37.134", "Y -5.732 3.357 39.259", "Y -9.656 3.358 39.259", "Y -7.694 6.626 39.259", "Si -3.569 4.605 41.312", "Si -0.269 4.606 41.312", "Si -7.694 4.129 41.310", "Si -9.618 5.555 41.227", "Si -5.769 5.554 41.227", "Y -5.664 3.393 43.353", "Y -9.723 3.394 43.353", "Y -7.693 6.547 43.356", "Si -3.569 4.603 45.432", "Si -0.268 4.604 45.432", "Si -7.693 4.135 45.438", "Si -9.620 5.554 45.422", "Si -5.766 5.553 45.422", "Y -5.667 3.388 47.500", "Y -9.718 3.389 47.500", "Y -7.692 6.550 47.497", "Si -3.565 4.604 49.577", "Si -0.271 4.605 49.577", "Si -7.692 4.119 49.581", "Si -9.618 5.551 49.599", "Si -5.767 5.551 49.599", "Y -5.673 3.384 51.653", "Y -9.710 3.384 51.653", "Y -7.692 6.556 51.653", "Si -3.569 4.599 53.726", "Si -0.265 4.599 53.726", "Si -7.692 4.126 53.726", "Si -9.617 5.553 53.726", "Si -5.767 5.553 53.726", "Si -9.343 1.270 45.432", "Si -6.042 1.269 45.432", "Si -1.918 0.801 45.438", "Si -3.845 2.219 45.422", "Si -11.540 2.220 45.422", "Y -11.441 0.055 47.500", "Y -3.944 0.055 47.500", "Y -1.918 3.217 47.497", "Si -9.339 1.271 49.577", "Si -6.045 1.270 49.577", "Si -1.917 0.785 49.581", "Si -3.843 2.217 49.599", "Si -11.541 2.217 49.599", "Y -11.447 0.050 51.653", "Y -3.936 0.050 51.653", "Y -1.917 3.222 51.653", "Si -9.344 1.265 53.726", "Si -6.040 1.265 53.726", "Si -1.917 0.792 53.726", "Si -3.842 2.219 53.726", "Si -11.541 2.219 53.726"], "doped": ["Si -1.926 3.339 7.945", "Si -0.001 4.450 8.704", "Si 0.000 4.450 11.060", "Si -9.625 5.561 11.847", "Si -9.624 5.560 14.205", "Si -7.700 0.003 14.991", "Si -7.699 0.003 17.349", "Si -3.851 0.005 7.945", "Si -1.926 1.116 8.705", "Si -1.925 1.116 11.060", "Si -0.001 2.227 11.847", "Si 0.000 2.227 14.205", "Si -9.624 3.337 14.992", "Si -9.624 3.337 17.350", "Si -9.625 3.339 7.944", "Si -7.700 4.450 8.704", "Si -7.700 4.450 11.060", "Si -5.775 5.561 11.847", "Si -5.775 5.560 14.204", "Si -3.850 0.003 14.991", "Si -3.850 0.003 17.348", "Si -0.001 0.005 7.945", "Si -9.625 1.116 8.704", "Si -9.625 1.116 11.060", "Si -7.700 2.227 11.847", "Si -7.700 2.226 14.205", "Si -5.775 3.337 14.992", "Si -5.775 3.337 17.350", "Si -5.775 3.339 7.944", "Si -3.850 4.450 8.704", "Si -3.850 4.450 11.060", "Si -1.925 5.560 11.847", "Si -1.925 5.560 14.204", "Si 0.000 0.003 14.991", "Si 0.000 0.003 17.349", "Si -7.700 0.005 7.945", "Si -5.776 1.116 8.704", "Si -5.775 1.116 11.060", "Si -3.850 2.227 11.847", "Si -3.850 2.227 14.205", "Si -1.925 3.337 14.992", "Si -1.925 3.337 17.350", "H -1.925 3.338 6.450", "H -3.851 0.006 6.450", "H -9.625 3.338 6.449", "H -0.001 0.005 6.450", "H -5.775 3.339 6.449", "H -7.701 0.005 6.450", "Si -5.774 1.114 18.135", "Si -5.774 1.113 20.493", "Si -3.849 2.225 21.280", "Si -3.849 2.226 23.638", "Si -1.923 3.335 24.425", "Si -1.923 3.335 26.784", "Si 0.006 4.442 27.565", "Si -11.540 4.440 29.922", "Si -9.622 5.554 30.723", "Si -7.699 4.448 18.137", "Si -7.699 4.448 20.495", "Si -5.774 5.559 21.282", "Si -5.774 5.559 23.641", "Si -3.849 0.004 24.426", "Si -3.848 0.006 26.783", "Si -1.922 1.113 27.575", "Si -1.923 1.112 29.935", "Si 0.001 2.223 30.726", "Si -1.925 1.114 18.136", "Si -1.925 1.113 20.494", "Si 0.000 2.224 21.279", "Si 0.000 2.223 23.637", "Si -9.624 3.332 24.421", "Si -9.623 3.330 26.777", "Si -7.703 4.443 27.565", "Si -7.704 4.441 29.922", "Si -5.784 5.548 30.705", "Si -3.850 4.448 18.136", "Si -3.849 4.448 20.495", "Si -1.924 5.559 21.282", "Si -1.924 5.559 23.641", "Si 0.001 0.002 24.428", "Si 0.002 0.001 26.788", "Si -9.623 1.111 27.577", "Si -9.623 1.111 29.940", "Si -7.696 2.223 30.722", "Si -9.624 1.114 18.136", "Si -9.624 1.113 20.494", "Si -7.699 2.224 21.280", "Si -7.698 2.223 23.637", "Si -5.774 3.335 24.426", "Si -5.774 3.335 26.784", "Si -3.849 4.450 27.563", "Si -3.848 4.454 29.917", "Si -1.911 5.548 30.702", "Si 0.000 4.448 18.137", "Si 0.000 4.448 20.495", "Si -9.624 5.559 21.282", "Si -9.623 5.558 23.641", "Si -7.699 0.002 24.428", "Si -7.699 0.001 26.787", "Si -5.774 1.113 27.575", "Si -5.772 1.111 29.935", "Si -3.847 2.239 30.707", "Si -5.771 5.548 33.059", "Si -3.845 6.664 33.783", "Al -3.842 6.659 36.183", "Si -1.861 1.126 37.168", "Si -1.922 5.548 33.056", "Si -0.007 6.663 33.859", "Si -11.545 6.679 36.213", "Si -9.617 1.108 37.094", "Si -3.846 2.223 33.061", "Si -1.929 3.334 33.871", "Si -1.918 3.322 36.231", "Si 0.006 4.459 37.101", "Y -11.466 0.047 39.238", "Y -3.899 0.024 39.203", "Y -1.905 3.258 39.243", "Si -9.333 1.278 41.303", "Si -6.045 1.266 41.306", "Si -1.916 0.784 41.299", "Si -3.840 2.214 41.212", "Si -11.541 2.221 41.228", "Y -11.440 0.059 43.351", "Y -3.946 0.058 43.348", "Y -1.918 3.216 43.350", "Si -11.551 2.223 33.091", "Si -9.619 3.331 33.859", "Si -9.616 3.337 36.209", "Si -7.695 4.460 37.098", "Si -7.689 2.223 33.086", "Si -5.763 3.332 33.870", "Si -5.775 3.317 36.231", "Si -3.843 4.378 37.176", "Si -9.621 5.559 33.089", "Si -7.688 -0.003 33.857", "Si -7.699 0.017 36.209", "Si -5.833 1.128 37.166", "Y -5.725 3.350 39.242", "Y -9.681 3.375 39.239", "Y -7.703 6.602 39.236", "Si -3.566 4.603 41.299", "Si -0.267 4.608 41.302", "Si -7.696 4.128 41.310", "Si -9.615 5.558 41.222", "Si -5.767 5.550 41.206", "Y -5.664 3.392 43.348", "Y -9.718 3.393 43.352", "Y -7.693 6.547 43.352", "Si -3.567 4.603 45.428", "Si -0.270 4.605 45.429", "Si -7.692 4.136 45.435", "Si -9.620 5.554 45.419", "Si -5.764 5.554 45.415", "Y -5.665 3.390 47.497", "Y -9.717 3.389 47.497", "Y -7.692 6.549 47.494", "Si -3.564 4.605 49.576", "Si -0.271 4.605 49.576", "Si -7.692 4.118 49.580", "Si -9.618 5.551 49.598", "Si -5.766 5.552 49.597", "Y -5.673 3.384 51.653", "Y -9.710 3.384 51.653", "Y -7.692 6.556 51.653", "Si -3.569 4.599 53.726", "Si -0.265 4.599 53.726", "Si -7.692 4.126 53.726", "Si -9.617 5.553 53.726", "Si -5.767 5.553 53.726", "Si -9.342 1.269 45.428", "Si -6.043 1.270 45.428", "Si -1.918 0.803 45.430", "Si -3.846 2.220 45.416", "Si -11.540 2.222 45.420", "Y -11.441 0.055 47.497", "Y -3.945 0.056 47.496", "Y -1.918 3.215 47.493", "Si -9.339 1.271 49.575", "Si -6.045 1.271 49.575", "Si -1.917 0.783 49.579", "Si -3.843 2.217 49.597", "Si -11.541 2.218 49.598", "Y -11.447 0.050 51.653", "Y -3.936 0.050 51.653", "Y -1.917 3.222 51.653", "Si -9.344 1.265 53.726", "Si -6.040 1.265 53.726", "Si -1.917 0.792 53.726", "Si -3.842 2.219 53.726", "Si -11.541 2.219 53.726"]}, "notes_on_the_results": {"warnings": ["In r²SCAN a site about halfway to the interior of Si differs from the like site there by −0.17 eV, so that reference depends on its depth or its neighbours.", "3 of the relaxed structures had rearranged the cell in a way that also lowers the clean one, and were set aside. So the clean structure isn't the lowest of its composition."]}, "run_times": ["r²SCAN relaxation in our DFT code, 31 runs (190 to 191 atoms): 149 to 428 s each on 16 vCPUs (AMD EPYC).", "search of the dopant's sites with the learned potential PET-MAD (190 atoms): 703 s on 16 vCPUs (AMD EPYC).", "r²SCAN single point in our DFT code, 26 runs (2 to 190 atoms): 3 to 506 s each on 16 vCPUs (AMD EPYC).", "HSE06 single point in our DFT code, 6 runs (190 atoms): 289 to 471 s each on 60 vCPUs (AMD EPYC, Intel Xeon).", "HSE06 single point in our DFT code, 6 runs (190 atoms): 194 to 232 s each on 32 vCPUs (AMD EPYC).", "r²SCAN relaxation in our DFT code, 4 runs (380 atoms): 235 to 320 s each on 32 vCPUs (AMD EPYC).", "r²SCAN single point in our DFT code, 4 runs (380 atoms): 298 to 439 s each on 32 vCPUs (AMD EPYC).", "r²SCAN band edges of a bulk crystal in our DFT code, 2 runs (2 atoms): 5 s each on 16 vCPUs (AMD EPYC).", "HSE06 band edges of a bulk crystal in our DFT code (2 atoms): 7 s on 16 vCPUs (AMD EPYC)."]}